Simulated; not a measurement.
{"formula": "Na2CaUSe4", "space_group": "P2/m", "property": "Bader charges", "method": {"name": "r²SCAN+rVV10, with Bader's analysis of the density", "program": "our DFT code", "known_error": "In our tests on over 100 crystals, our DFT code's and VASP's mean charges of an element differed by 0.01 e in the median, and by about 0.3 e at most, in perchlorates, where our DFT code's match a calculation with all the electrons."}, "notes": ["A Bader charge is not an oxidation state: in a salt it's usually smaller, and in an alloy it also counts how the atoms share the space.", "Our own script averages the atoms' charges, and gives any maximum of the density on a bond between two like atoms of a non-metal or metalloid to those atoms.", "The values leave out spin–orbit coupling.", "The remaining notes are on the crystal's structure and ground state.", "A partly filled 5f shell has several states in r²SCAN, and a calculation can end in one that is up to 0.1 eV per atom above the lowest, with another gap and another ranking of the magnetic orders.", "The ground state's moments on uranium are the spins alone, without the orbital moments that spin–orbit coupling brings. The real moments on uranium, and their order, may be quite different, or they may vanish.", "r²SCAN puts the filled 5f levels of uranium too high and the empty ones too low, so the real gap may be much wider than r²SCAN's.", "r²SCAN+rVV10 can choose the wrong magnetic order, or give one to a crystal that really has none."], "caution": "The crystal's structure or ground state is in some doubt; see the notes after the results.", "values": {"mean_charges_e": {"Na": 0.86, "Ca": 1.49, "U": 1.99, "Se": -1.3}, "mean_basin_volumes_Å3": {"Na": 9.6, "Ca": 13.7, "U": 20.9, "Se": 38.2}}, "structure": {"cell": {"a": 7.202, "b": 4.208, "c": 7.219, "beta": 109.15}, "sites": [["Na", "1a", 0, 0, 0], ["Na", "1e", 0.5, 0.5, 0], ["Ca", "1f", 0, 0.5, 0.5], ["U", "1g", 0.5, 0, 0.5], ["Se", "2m", 0.2575, 0, 0.7328], ["Se", "2n", 0.2621, 0.5, 0.2646]], "relaxed_in": "r²SCAN+rVV10", "starting_structure": "a calculated one from the Alexandria database"}, "ground_state": {"method": "r²SCAN+rVV10", "program": "our DFT code", "energy_above_hull_meV_per_atom": 11, "magnetic_order": "antiferromagnetic", "kind_of_order_is_decided_in_this_method": false}, "notes_on_the_results": {"notes": ["The remaining notes are on the crystal's structure and ground state.", "The magnetic order is undecided, since the lowest states are too close to rank with confidence."]}, "run_times": {"this_property": ["Our DFT code, r²SCAN+rVV10 single point with Bader charges (16 atoms, 100 k-points, spin-polarised): 5.1 min on 16 vCPUs (Intel Xeon)."]}}